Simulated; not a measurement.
{"formula": "C16H28Cl2N4PdS2", "space_group": "P-1", "property": "band gap", "method": {"name": "HSE06, without phonons or spin–orbit coupling, but for the values that name the coupling", "program": "dft", "known_error": "In our tests on crystals of molecules or rare-gas atoms, HSE06's gap was 2 to 4.6 eV narrower than our G₀W₀'s and 3.8 narrower than one measured band gap, though 0.3 above one edge of absorption."}, "notes": ["If this gap lies between the filled and the empty d levels of Pd, excitations within that shell can absorb light far below it.", "Coordinates of k are in the reciprocal axes of the conventional cell."], "structure": {"cell": {"a": 7.792, "b": 7.681, "c": 9.7, "alpha": 95.68, "beta": 91.93, "gamma": 115.22}, "sites": [["N", "2i", 0.0893, 0.7857, 0.751], ["N", "2i", 0.2479, 0.7932, 0.9378], ["H", "2i", -0.0511, 0.0462, 0.394], ["H", "2i", 0.0973, 0.2998, 0.4269], ["H", "2i", 0.0383, 0.6782, 0.1505], ["H", "2i", 0.1418, 0.1547, 0.2903], ["H", "2i", 0.1743, 0.5422, 0.1405], ["H", "2i", 0.1953, 0.6279, 0.6094], ["H", "2i", 0.3389, 0.9789, 0.1218], ["H", "2i", 0.3373, 0.3555, 0.6537], ["H", "2i", 0.4008, 0.6368, 0.8542], ["H", "2i", 0.4261, 0.0865, 0.6786], ["H", "2i", 0.4569, 0.8271, 0.0882], ["H", "2i", 0.4749, 0.1569, 0.5121], ["H", "2i", 0.4315, 0.4963, 0.3937], ["H", "2i", 0.4652, 0.5598, 0.2231], ["Pd", "1a", 0, 0, 0], ["C", "2i", 0.0322, 0.1762, 0.3463], ["C", "2i", 0.1182, 0.8499, 0.8882], ["C", "2i", 0.1809, 0.6863, 0.1692], ["C", "2i", 0.2001, 0.6902, 0.7148], ["C", "2i", 0.2999, 0.6943, 0.8333], ["C", "2i", 0.3191, 0.8323, 0.0838], ["C", "2i", 0.4883, 0.3875, 0.6673], ["C", "2i", 0.5152, 0.2063, 0.6232], ["S", "2i", 0.2395, 0.7608, 0.3543], ["Cl", "2i", 0.2733, 0.2834, 0.9919]], "relaxed_in": "r²SCAN+rVV10", "starting_structure": "a measured one from the Crystallography Open Database"}, "values": {"band_gap_eV": 4.2, "gap_type": "indirect, but nearly direct", "valence_top_at": "zone-boundary point k = (0.5, −0.5, 0.5)", "conduction_bottom_at": "zone-boundary point k = (0.5, −0.5, 0)", "least_direct_gap_eV": 4.21, "least_direct_gap_at": "zone-boundary point k = (0.5, −0.5, 0)", "band_gap_with_spin_orbit_eV": 4.18}, "ground_state": {"method": "r²SCAN+rVV10", "program": "dft", "energy_above_hull_meV_per_atom": 186, "band_gap_eV": 3.04, "magnetic_order": "none"}, "notes_on_the_results": {"notes": ["The gap with spin–orbit coupling is HSE06's, less the 0.02 eV that the coupling takes from the gap in r²SCAN on this structure.", "The remaining notes are on the crystal's structure and ground state.", "Its volume ends 6% smaller than in the measured structure from which it began. The calculation leaves out thermal and zero-point expansion."]}, "run_times": {"this_property": ["HSE06 single point with band energies (53 atoms, 12 k-points, bands at 6 k-points): 26 s on 16 vCPUs (AMD EPYC).", "r²SCAN single point, 2 runs (53 atoms): 8 s (18 k-points) and 16 s (80 k-points) on 16 vCPUs (AMD EPYC).", "r²SCAN single point with band energies, 2 runs (53 atoms, 18 k-points): 15 s (bands at 45 k-points) and 21 s (bands at 108 k-points) on 16 vCPUs (AMD EPYC).", "r²SCAN+SOC single point with band energies (53 atoms, 18 k-points, with a search for the band edges over many further k-points): 22 s on 16 vCPUs (AMD EPYC).", "Together these used 29 vCPU-minutes.", "Of these, the runs added for a study of the band edges with spin–orbit coupling (methods run: r²SCAN, r²SCAN+SOC) used 22 vCPU-minutes.", "A calculation may also rest on runs that weren't added for it."]}}